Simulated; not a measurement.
{"formula": "Ta4Ir5Al", "space_group": "Pmmm", "property": "orbital make-up of the electronic states", "method": {"name": "r²SCAN, with Löwdin's projections of the states", "program": "our DFT code", "known_error": "In our tests on 61 crystals, our DFT code and VASP agreed within 0.05 eV on a centre and 1 point on a share nine times in ten, but another choice of orbitals often changes a share by 10 to 60% of itself, and typically moves a centre by 0.1 eV, or by 0.3 for an early metal's d and 0.7 for a metal's p."}, "notes": ["Our DFT code projects the states on free atoms' orbitals, made orthogonal by Löwdin's method, and our own script averages over energy, so counts and shares are approximate.", "A shell's centre is the mean energy of the middle 80% of its filled states, over all its element's atoms, and its marks are the means around their 10% and 90% points. Its count includes its share of the bonds, so a formally empty shell has one too.", "Energies are from the Fermi level, and states are counted down to −12 eV, or −17 for Ta 5d and Al 3p. A shell may have gaps between its marks, so its centre is a mean and needn't be a level. Weight in a distant band can pull a mark far out, and the centre too.", "Densities of states are of both spins, and are converged to about 5%, except beside narrow peaks and in dips. Those at the Fermi level are averaged over about 0.1 eV, so beside a steep edge they take in its tail.", "The rest of the states lies in shells that aren't named, such as most elements' outer s, or in no orbital, as between the atoms. Most metals' empty p shells aren't projected on, so their neighbours' counts and shares take in part of that weight.", "These states are calculated without spin–orbit coupling, which would split Ir 5d and Ta 5d."], "structure": {"cell": {"a": 2.859, "b": 3.759, "c": 14.441}, "sites": [["Ta", "2q", 0, 0, 0.0996], ["Ta", "2q", 0, 0, 0.3035], ["Ir", "1f", 0.5, 0.5, 0], ["Ir", "2t", 0.5, 0.5, 0.2012], ["Ir", "2t", 0.5, 0.5, 0.4046], ["Al", "1c", 0, 0, 0.5]], "relaxed_in": "r²SCAN", "starting_structure": "a calculated one from the Alexandria database"}, "values": {"filled_shells": {"Ta 5d": {"electrons_per_atom": 3.9, "centre_eV": -3.15, "lower_mark_eV": -6.0, "upper_mark_eV": -0.4}, "Ir 5d": {"electrons_per_atom": 7.9, "centre_eV": -3.49, "lower_mark_eV": -5.7, "upper_mark_eV": -1.3}, "Al 3p": {"electrons_per_atom": 2.3, "centre_eV": -4.5, "lower_mark_eV": -7.9, "upper_mark_eV": -1.0}}, "states_at_the_fermi_level_per_eV_per_atom": 0.62, "mean_states_per_eV_per_atom_in_ranges_from_the_fermi_level": {"−1.5 to 0 eV": 0.71, "−0.3 to 0 eV": 0.68, "0 to 0.3 eV": 0.56, "0 to 1.5 eV": 0.52}, "shares_at_the_fermi_level_percent": {"Ta 5d": 57, "Ir 5d": 30, "Al 3p": 3, "the rest": 9}, "states_at_the_fermi_level_per_eV_per_atom_of_its_element": {"Ta 5d": 0.89, "Ir 5d": 0.37, "Al 3p": 0.19}}, "ground_state": {"method": "r²SCAN", "program": "our DFT code", "energy_above_hull_meV_per_atom": 72, "magnetic_order": "none"}, "notes_on_the_results": {"notes": ["Within 1.5 eV of the Fermi level the density of states, per eV and atom and averaged over about 0.1 eV, is highest (0.82) at −0.55 eV. Within 1.5 eV of the Fermi level it is lowest (0.43) at +1.05 eV."]}, "run_times": {"this_property": ["Our DFT code, r²SCAN single point with density of states (10 atoms, 360 k-points, 2,070-point k-mesh for the density of states): 27 s on 16 vCPUs (AMD EPYC)."]}}